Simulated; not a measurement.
{"formula": "Ca2Au3Sn5", "space_group": "Cmc2_1", "property": "Bader charges", "method": {"name": "r²SCAN, with Bader's analysis of the density", "program": "our DFT code", "known_error": "In our tests on over 100 crystals, our DFT code's and VASP's mean charges of an element differed by 0.01 e in the median, and by about 0.3 e at most, in perchlorates, where our DFT code's match a calculation with all the electrons."}, "notes": ["Sites are numbered by element in the order of the structure's list, and are given only where an element's atoms differ by 0.05 e or more.", "A Bader charge is not an oxidation state: in a salt it's usually smaller, and in an alloy it also counts how the atoms share the space.", "Our own script averages the atoms' charges, and gives any maximum of the density on a bond between two like atoms of a non-metal or metalloid to those atoms.", "Electrons between the atoms, as in an electride, count as an atom's unless the density has a maximum there.", "The values leave out spin–orbit coupling.", "The remaining notes are on the crystal's structure and ground state.", "r²SCAN puts grey tin, the reference for Sn, about 0.1 eV per atom too far below white tin, the metal (against the real difference in Mehl et al., arXiv:2010.07168). So a metal's formation energy can be about 0.1 eV too high for each Sn atom, as our fit to measured intermetallics also finds, with a wide scatter. That changes its energy above the hull only where elemental Sn is a competing phase."], "structure": {"cell": {"a": 4.53, "b": 27.44, "c": 7.802}, "sites": [["Ca", "4a", 0, 0.023, 0], ["Ca", "4a", 0, 0.3267, 0.0304], ["Au", "4a", 0, 0.1057, 0.7347], ["Au", "4a", 0, 0.2704, 0.5285], ["Au", "4a", 0, 0.4532, 0.7866], ["Sn", "4a", 0, 0.0985, 0.3678], ["Sn", "4a", 0, 0.206, 0.2354], ["Sn", "4a", 0, 0.2049, 0.8193], ["Sn", "4a", 0, 0.3808, 0.4951], ["Sn", "4a", 0, 0.4517, 0.1658]], "relaxed_in": "r²SCAN", "starting_structure": "a calculated one from the Alexandria database"}, "values": {"mean_charges_e": {"Ca": 1.41, "Au": -1.17, "Sn": 0.14}, "charges_of_unlike_sites_e": {"Au1": -1.2, "Au2": -1.07, "Au3": -1.24, "Sn1": 0.03, "Sn2": 0.1, "Sn3": 0.25, "Sn4": 0.22, "Sn5": 0.08}, "mean_basin_volumes_Å3": {"Ca": 14.7, "Au": 27.7, "Sn": 26.0}}, "ground_state": {"method": "r²SCAN", "program": "our DFT code", "energy_above_hull_meV_per_atom": 68, "magnetic_order": "none"}, "run_times": {"this_property": ["Our DFT code, r²SCAN single point with Bader charges (20 atoms, 288 k-points): 68 s on 16 vCPUs (Intel Xeon)."]}}